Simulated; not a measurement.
{"formula": "HfTi2PdN", "space_group": "P4/mmm", "property": "Bader charges", "method": {"name": "r²SCAN, with Bader's analysis of the density", "program": "our DFT code", "known_error": "In our tests on over 100 crystals, our DFT code's and VASP's mean charges of an element differed by 0.01 e in the median, and by about 0.3 e at most, in perchlorates, where our DFT code's match a calculation with all the electrons."}, "notes": ["A Bader charge is not an oxidation state: in a salt it's usually smaller, and in an alloy it also counts how the atoms share the space.", "Our own script averages the atoms' charges, and gives any maximum of the density on a bond between two like atoms of a non-metal or metalloid to those atoms.", "Electrons between the atoms, as in an electride, count as an atom's unless the density has a maximum there.", "The values leave out spin–orbit coupling."], "structure": {"cell": {"a": 4.102, "c": 4.369}, "sites": [["Hf", "1a", 0, 0, 0], ["Ti", "2e", 0, 0.5, 0.5], ["Pd", "1c", 0.5, 0.5, 0], ["N", "1b", 0, 0, 0.5]], "relaxed_in": "r²SCAN", "starting_structure": "a calculated one from the Alexandria database"}, "values": {"mean_charges_e": {"Hf": 1.63, "Ti": 1.37, "Pd": -2.28, "N": -2.08}, "mean_basin_volumes_Å3": {"Hf": 13.6, "Ti": 10.7, "Pd": 27.0, "N": 11.4}}, "ground_state": {"method": "r²SCAN", "program": "our DFT code", "energy_above_hull_meV_per_atom": 62, "magnetic_order": "none"}, "run_times": {"this_property": ["Our DFT code, r²SCAN single point with Bader charges (5 atoms, 1,152 k-points): 11 s on 4 vCPUs (AMD EPYC)."]}}